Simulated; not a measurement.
{"fragment": "PH", "formula": "PH", "face": "NiSi₂(111)", "about": "Part of a network of reactions for the thermal atomic layer deposition of NiSi2 on itself. The slab was cut from the crystal at rev-vdW-DF2's lattice (a = 5.437 Å), and is 10.9 Å thick, with its lowest 50% of atoms held and Si outermost. In rev-vdW-DF2 it had the lowest surface energy of 18 endings of 9 low-index faces that aren't polar, each in its smallest cell, at chemical potentials midway between those of the film's equilibria with its two neighbouring solids. In rev-vdW-DF2's tests of this slab with Cl, CO and an adatom, a finer k-mesh than the energies' moved an energy of adsorption by up to 0.02 eV (2.5%), a wider cell (where the site was the same) by 0.009 eV (1.1%), and more held layers by 0.01 eV (1.2%), where the percentages are of those energies' mean size.", "method": "Plane-wave PAW DFT. rev-vdW-DF2 made the structures and vibrations, from starts that learned potentials proposed, and r²SCAN+rVV10, optB88-vdW and RPBE are single points on those structures. optB88-vdW is close kin to rev-vdW-DF2, so their agreement shows little, and RPBE has no dispersion, so it binds large fragments too weakly. A star marks what is adsorbed. Each fragment is alone in its cell on a clean face, where a film that grows is crowded and rough. Energies are electronic, with no zero-point energy unless they say so. The slab is Ni36Si72, with its lowest 54 atoms held, in a cell of 1.15 nm² by 25 Å, with a dipole correction. Its k-mesh is 2×2 shifted for structures and 3×3 shifted for energies, which are extrapolated from a Gaussian smearing of 0.2 eV. Each energy had a search for lower electronic states. rev-vdW-DF2's also tested for a magnet, and the other methods have spin only where it found one. Free molecules and solids were relaxed in rev-vdW-DF2 too, in cells and meshes of their own, and each method has one cutoff for them and the slab. Atoms count as bonded within 1.22 times the sum of their covalent radii plus 0.1 Å, and hollows of different stacking aren't told apart. Wavenumbers are with the slab held still, so by the reduced mass the stretch of a bond to one of its atoms is too low, by up to about half where that atom is much the lighter.", "search": "The learned potential PET-MAD relaxed 32 starts, which were made by docking it at random sites. It then tried 16 changes to the lowest. Another learned potential relaxed 48 more starts. DFT relaxed 4 of the proposed structures.", "known_errors": ["Against 9 binding energies of H, O and small molecules on Ru, Rh and Ir, derived from measurements, the mean absolute error was 0.33 eV (29% of the mean size) in rev-vdW-DF2, 0.49 (43%) in r²SCAN+rVV10, 0.33 (29%) in optB88-vdW and 0.29 (25%) in RPBE. In rev-vdW-DF2, all of them were too strong. RPBE's error is mostly that of NH₃ and two alkanes, which it binds too weakly or not at all. In rev-vdW-DF2, 7 differences between them of over 0.2 eV (0.61 on average) were 25% off, and 100% had the right sign. So rev-vdW-DF2 missed our pass mark (0.2 eV and 25%, with differences under 50% off and 85% right in sign). Trends between faces are barely tested. No measured case had a halogen, a precursor or a large ligand, or was on Mo or a compound.", "A random 75 early fragments were searched again, about three times as hard and from another seed. In rev-vdW-DF2 that found a state over 0.1 eV lower (3% of a mean formation energy) in 6 of them, by at most 0.8 eV. The larger ones among them had had about 50 to 65 starts on PET-MAD, where later ones have 112."], "formation_energy_eV": {"reaction": "PH3(g) → PH* + H2(g)", "rev-vdW-DF2": -0.63, "r²SCAN+rVV10": -0.63, "optB88-vdW": -0.6, "RPBE": -0.25, "range": "0.38 eV, 72% of their mean size (0.03 eV without RPBE)", "signs": "agree"}, "in_rev-vdW-DF2": {"bonded": "P to 1 Ni and 2 Si", "bonds_to_the_slab_Å": {"P1–Si(s)": [2.37, 2.37], "P1–Ni(s)": [2.38]}, "own_bonds_Å": {"P1–H2": 1.44}, "bader_charge_e": -0.51, "bader_charges_e": {"P1": -0.11, "H2": -0.4}, "work_function_eV": {"clean": 4.74, "with_it": 4.68}, "d_band_centre_of_the_bonded_atoms_when_clean_eV": -2.67, "largest_move_of_a_slab_atom_Å": 0.1, "wavenumbers_cm-1": "133 161 249 544 586 2202", "poses_and_their_eV_above_it_on_the_structures_mesh": [["P to 1 Ni and 2 Si", 0.0], ["P to 1 Ni and 2 Si", 0.15]], "structure_Å": "P1 0.00 0.00 1.47; H2 0.00 1.29 2.10; Ni(s) 0.00 0.80 -0.78; Si(s) -1.90 -0.33 0.10; Si(s) 1.90 -0.33 0.09"}, "run_times": ["a search for a fragment's poses with the learned potential PET-MAD (110 atoms): 99 s on 16 vCPUs (AMD EPYC).", "relaxations with a learned potential, and not DFT (110 atoms): 5 s on one shared H100.", "rev-vdW-DF2 relaxation of a slab, 5 runs (108 to 110 atoms): 33 to 346 s each on 16 vCPUs (AMD EPYC, Intel Xeon).", "rev-vdW-DF2 single point on a slab, with a search for lower electronic states, 3 runs (108 to 110 atoms): 17 to 292 s each on 16 vCPUs (AMD EPYC).", "r²SCAN+rVV10 single point on a slab, with a search for lower electronic states, 2 runs (108 to 110 atoms): 141 to 626 s each on 16 vCPUs (AMD EPYC, Intel Xeon).", "optB88-vdW single point on a slab, with a search for lower electronic states, 2 runs (108 to 110 atoms): 29 to 131 s each on 16 vCPUs (AMD EPYC, Intel Xeon).", "RPBE single point on a slab, with a search for lower electronic states, 2 runs (108 to 110 atoms): 36 to 356 s each on 16 vCPUs (AMD EPYC, Intel Xeon).", "rev-vdW-DF2 force constants of an adsorbate by finite differences in the DFT code (110 atoms): 179 s on 16 vCPUs (AMD EPYC)."]}